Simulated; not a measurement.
{"material": "Ti₃Ga on SiGe(110)", "family": "metallic compounds on silicon and germanium", "design": {"semiconductor": "SiGe", "face": "(110)", "contact": "Ti3Ga"}, "name": "Ti₃Ga on SiGe(110)", "semiconductor": "SiGe", "semiconductor_face": "(110)", "contact": "Ti3Ga", "contact_structure": "relaxed from COD 1523233", "contact_space_group": "P6_3/mmc", "spin": "none, so any magnetic order is left out", "terminating_element": null, "segregated_element": null, "method": "Periodic cells of alternating semiconductor and contact, each with two interfaces and its own orientation of the contact, which takes the strain. The learned potential PET-MAD chose each cell's endings and arrangement. Our DFT code then relaxed all but the semiconductor's middle in r²SCAN (PAW, 480 eV). A barrier joins r²SCAN's Fermi level to the bulk's HSE06 band edges through the electrostatic potential in that middle, with spin–orbit coupling in the valence edge. It and the interface energy are means of the cell's two interfaces. The interface energy is against the bulk semiconductor and the strained contact, whose strain energy is the learned potential's, at the chemical potentials given, which are in the middle of any range that is left free, and against the pure element for any added atoms. That with no reservoir has each cell at the potentials that favour it least, of those that the two crystals allow. A relaxation has settled once its forces are under 0.12 eV/Å and the next step promises under 0.03 eV, or once they are under 0.35 eV/Å and two steps have gained under 0.03 eV.", "check_against_measurements": {"summary": "This method failed its comparison with measurements on such contacts. Against published barriers of 12 compound contacts on Si and Ge, half of them sputtered nitrides and most with one reading, it was 0.30 eV off (root mean square). The difference between two contacts was 0.36 eV off, which is worse than the 0.26 eV of predicting none, and had the right sign in only 7 of 18 pairs that differ by 0.2 eV or more. Three of the nitrides, including the worst miss, had an amorphous layer at the interface, which the calculation lacks, but it fails without them too. SiGe and interface energies are unchecked. So these values are this method's, and aren't known to be a real contact's.", "properties": {}}, "notes": ["every interface is clean and at 0 K; the search lets the outer 3 to 4 Å of each crystal mix, which for a reactive metal can take up most or all of the contact, as that may be only 11 Å thick", "the search is short and can miss the lowest arrangement, and the barriers have no image lowering or band bending", "the k-mesh is shifted to leave out the zone's centre, so states at a band's very edge aren't sampled; a negative barrier means that the Fermi level lies in the band, and its size is rough", "VASP supplied the band edges' small steps from the k-mesh to the true extrema, and the spin–orbit shift", "SiGe is an ordered crystal, which stands for the alloy with equal parts"], "caution": "Some of these results are doubtful; see the notes after them.", "electron_barrier_eV": 0.62, "hole_barrier_eV": 0.41, "hse06_band_gap_eV": 1.03, "interface_energy_J_per_m2": 0.18, "interface_energy_with_no_reservoir_J_per_m2": 0.3, "values_are": "means over the cells", "cells_without_a_result": 0, "barrier_standard_error_eV": 0.1, "barrier_standard_error_is": "from the 0.14 eV by which such a contact's cells usually scatter", "chemical_potentials_against_the_elements_eV": {"Si": 0.01, "Ge": 0.01, "Ti": -0.23, "Ga": -0.73}, "cells": [{"contact_face": "(10-10)", "contact_strains_percent": [6.1, -2.5], "area_angstrom2": 108.7, "formula": "Ga23Ge70Si70Ti79", "electron_barrier_eV": 0.6, "hole_barrier_eV": 0.44, "interface_energy_J_per_m2": -0.07, "rough_electron_barriers_at_the_semiconductors_upper_and_lower_faces_from_the_field_in_its_middle_eV": [0.53, 0.66], "k_mesh": [6, 2, 1], "largest_force_eV_per_angstrom": 0.098, "relaxation_settled": true, "thickest_mixed_layer_angstrom": 3.9, "contact_atoms": 102, "contact_atoms_over_3.6_angstrom_from_the_semiconductors": 52, "structure_from_the_learned_potential": {"lattice_angstrom": [[0.0, 5.545, 0.0], [-19.603, 0.0, 0.0], [2.015, 0.315, 41.999]], "species": ["Ga", "Ga", "Ga", "Ga", "Ti", "Ti", "Ti", "Ti", "Ti", "Ti", "Ti", "Ti", "Ti", "Ti", "Ti", "Ti", "Si", "Si", "Ti", "Si", "Ti", "Ti", "Ti", "Si", "Si", "Ge", "Ge", "Ge", "Ge", "Ge", "Ti", "Ti", "Ge", "Si", "Si", "Si", "Ge", "Ge", "Ge", "Si", "Ge", "Si", "Si", "Si", "Ge", "Si", "Si", "Si", "Ge", "Ge", "Ge", "Ge", "Si", "Si", "Si", "Si", "Si", "Ge", "Ge", "Ge", "Ge", "Ge", "Si", "Si", "Si", "Si", "Si", "Ge", "Ge", "Ge", "Ge", "Ge", "Si", "Si", "Si", "Si", "Si", "Ge", "Ge", "Ge", "Ge", "Ge", "Si", "Si", "Si", "Si", "Si", "Ge", "Ge", "Ge", "Ge", "Ge", "Si", "Si", "Si", "Si", "Si", "Ge", "Ge", "Ge", "Ge", "Ge", "Si", "Si", "Si", "Si", "Si", "Ge", "Ge", "Ge", "Ge", "Ge", "Si", "Si", "Si", "Si", "Si", "Ge", "Ge", "Ge", "Ge", "Ge", "Ge", "Si", "Ge", "Si", "Si", "Ge", "Ge", "Ge", "Si", "Si", "Si", "Ge", "Ge", "Ge", "Si", "Si", "Ge", "Ge", "Si", "Si", "Ge", "Ge", "Si", "Ge", "Ti", "Si", "Si", "Si", "Ti", "Ge", "Si", "Ge", "Ge", "Si", "Ti", "Ti", "Ti", "Ti", "Si", "Ti", "Si", "Ge", "Ti", "Ge", "Ti", "Ti", "Ti", "Ti", "Ge", "Ga", "Ga", "Si", "Si", "Ti", "Ga", "Ge", "Ti", "Ti", "Ti", "Ti", "Ga", "Ga", "Ga", "Ga", "Ti", "Ti", "Ti", "Ti", "Ti", "Ti", "Ti", "Ti", "Ti", "Ti", "Ti", "Ti", "Ti", "Ti", "Ti", "Ti", "Ga", "Ga", "Ga", "Ga", "Ti", "Ti", "Ti", "Ti", "Ti", "Ti", "Ti", "Ti", "Ga", "Ga", "Ga", "Ga", "Ti", "Ti", "Ti", "Ti", "Ti", "Ti", "Ti", "Ti", "Ti", "Ti", "Ti", "Ti", "Ti", "Ti", "Ti", "Ti", "Ga", "Ga", "Ga", "Ga", "Ti", "Ti", "Ti", "Ti"], "cartesian_positions_angstrom": [[-10.73, 4.601, -15.169], [-0.998, 4.684, -15.015], [-15.664, 4.642, -15.0], [-5.957, 4.573, -14.989], [-10.763, 1.769, -15.423], [-5.964, 1.859, -14.985], [-1.034, 1.89, -14.744], [-15.464, 1.845, -14.588], [-3.462, 3.305, -14.146], [-18.047, 3.29, -14.164], [-8.495, 3.202, -14.2], [-8.46, 0.494, -14.163], [-12.778, 3.203, -13.963], [-12.855, 0.494, -13.847], [-18.1, 0.485, -14.032], [-3.576, 0.575, -13.964], [-6.041, 0.372, -12.844], [-10.492, 1.873, -13.025], [-10.567, 4.714, -12.454], [-19.457, 2.052, -12.464], [-0.97, 4.784, -12.428], [-5.691, 2.972, -12.469], [-15.643, 4.571, -12.412], [-14.254, 2.005, -12.188], [-2.214, 2.13, -12.196], [-16.784, 1.909, -12.145], [-7.886, 4.504, -11.915], [-13.186, 4.435, -11.741], [-3.567, 4.396, -11.812], [-18.118, 4.443, -11.793], [-8.204, 1.78, -11.737], [-11.833, 2.25, -11.035], [-9.802, 1.445, -9.656], [-19.558, 5.53, -9.985], [-11.654, 5.26, -9.939], [-15.7, 5.341, -9.92], [-5.891, 1.539, -10.015], [-2.036, 1.338, -9.883], [-17.542, 1.353, -9.762], [-7.844, 5.587, -9.734], [-13.791, 1.224, -9.71], [-4.003, 5.537, -9.78], [-1.942, 2.793, -7.93], [-9.799, 2.784, -7.717], [-19.591, 4.192, -7.937], [-5.874, 2.74, -7.904], [-17.644, 2.792, -7.865], [-13.72, 2.736, -7.827], [-15.669, 4.123, -7.86], [-11.77, 4.131, -7.803], [-7.822, 4.136, -7.811], [-3.939, 4.143, -7.844], [-11.771, 0.007, -5.874], [-7.814, 0.007, -5.872], [-3.908, 0.003, -5.89], [-0.006, -0.011, -5.92], [-15.689, -0.014, -5.902], [-13.728, 1.375, -5.862], [-9.789, 1.359, -5.825], [-5.865, 1.399, -5.899], [-1.949, 1.411, -5.928], [-17.65, 1.386, -5.901], [-9.802, 2.772, -3.921], [-5.881, 2.772, -3.921], [-1.96, 2.772, -3.921], [-17.643, 2.772, -3.921], [-13.722, 2.772, -3.921], [-11.762, 4.158, -3.921], [-7.841, 4.158, -3.921], [-3.921, 4.158, -3.921], [0.0, 4.158, -3.921], [-15.682, 4.158, -3.921], [-7.841, 0.0, -1.96], [-3.921, 0.0, -1.96], [0.0, 0.0, -1.96], [-15.682, 0.0, -1.96], [-11.762, 0.0, -1.96], [-9.802, 1.386, -1.96], [-5.881, 1.386, -1.96], [-1.96, 1.386, -1.96], [-17.643, 1.386, -1.96], [-13.722, 1.386, -1.96], [-5.881, 2.772, 0.0], [-1.96, 2.772, 0.0], [-17.643, 2.772, 0.0], [-13.722, 2.772, 0.0], [-9.802, 2.772, 0.0], [-7.841, 4.158, 0.0], [-3.921, 4.158, 0.0], [0.0, 4.158, 0.0], [-15.682, 4.158, 0.0], [-11.762, 4.158, 0.0], [-3.921, 0.0, 1.96], [0.0, 0.0, 1.96], [-15.682, 0.0, 1.96], [-11.762, 0.0, 1.96], [-7.841, 0.0, 1.96], [-5.881, 1.386, 1.96], [-1.96, 1.386, 1.96], [-17.643, 1.386, 1.96], [-13.722, 1.386, 1.96], [-9.802, 1.386, 1.96], [-1.96, 2.772, 3.921], [-17.643, 2.772, 3.921], [-13.722, 2.772, 3.921], [-9.802, 2.772, 3.921], [-5.881, 2.772, 3.921], [-3.921, 4.158, 3.921], [0.0, 4.158, 3.921], [-15.682, 4.158, 3.921], [-11.762, 4.158, 3.921], [-7.841, 4.158, 3.921], [0.011, -0.027, 5.9], [-15.691, -0.021, 5.923], [-11.776, 0.037, 5.849], [-7.836, -0.007, 5.903], [-3.933, 0.006, 5.855], [-1.948, 1.363, 5.868], [-17.639, 1.374, 5.899], [-13.743, 1.4, 5.892], [-9.795, 1.393, 5.879], [-5.896, 1.395, 5.906], [-3.936, 4.098, 7.749], [-9.815, 2.872, 7.777], [-19.579, 4.106, 7.858], [-13.727, 2.825, 7.843], [-1.95, 2.729, 7.831], [-15.715, 4.146, 7.923], [-7.833, 4.198, 7.914], [-11.772, 4.252, 7.828], [-5.909, 2.738, 7.912], [-17.639, 2.706, 7.909], [-3.925, 5.474, 9.678], [-1.916, 1.279, 9.746], [-9.722, 1.566, 9.746], [-13.804, 1.459, 9.805], [-11.709, 0.155, 9.812], [-19.588, 5.412, 9.866], [-17.663, 1.327, 9.911], [-5.92, 1.336, 9.92], [-15.693, 5.466, 9.968], [-7.954, 5.508, 9.974], [-11.823, 3.521, 10.852], [-3.728, 3.894, 11.461], [-1.809, 2.428, 11.857], [-0.082, 4.196, 11.969], [-13.383, 5.498, 11.968], [-17.689, 2.624, 11.967], [-9.744, 2.762, 11.95], [-13.964, 2.693, 12.0], [-9.928, 5.461, 12.007], [-15.86, 4.313, 12.12], [-5.747, 2.406, 12.175], [-7.505, 0.675, 12.674], [-2.765, 0.099, 12.87], [-7.697, 3.813, 12.906], [-5.267, 4.976, 13.346], [-11.848, 2.764, 13.442], [-0.501, 0.792, 13.716], [-3.707, 2.393, 13.846], [-11.764, 5.517, 13.856], [-17.846, 4.268, 14.003], [-17.644, 1.388, 14.045], [-14.26, 1.377, 14.236], [-14.232, 4.231, 14.288], [-9.255, 1.185, 14.432], [-9.675, 3.883, 14.758], [-6.784, 2.321, 14.822], [-2.661, 5.169, 15.339], [-7.301, 5.06, 15.304], [-4.975, 0.768, 15.566], [-1.641, 2.363, 15.586], [-16.16, 2.758, 15.579], [-4.968, 3.86, 15.653], [-0.278, 4.549, 15.608], [-16.091, 5.546, 15.713], [-11.297, 1.736, 15.851], [-12.077, 4.208, 15.879], [-18.588, 2.284, 16.481], [-13.807, 2.304, 16.822], [-8.742, 1.995, 16.937], [-3.755, 2.236, 17.22], [-13.906, 5.112, 17.333], [-8.839, 4.756, 17.355], [-18.333, 5.091, 17.366], [-3.745, 4.975, 17.641], [-1.282, 0.821, 17.818], [-6.371, 0.714, 17.865], [-6.364, 3.491, 17.904], [-1.295, 3.595, 17.946], [-16.164, 1.079, 18.062], [-16.11, 3.773, 18.093], [-11.29, 0.441, 18.078], [-11.195, 3.18, 18.106], [-3.862, 0.868, 19.772], [-8.811, 0.78, 19.578], [-13.69, 0.879, 19.649], [-18.573, 0.899, 19.656], [-3.871, 3.589, 19.81], [-8.8, 3.514, 19.669], [-13.674, 3.592, 19.652], [-18.554, 3.616, 19.664], [-6.338, 4.94, 20.4], [-11.269, 4.876, 20.515], [-16.129, 5.038, 20.533], [-1.38, 5.011, 20.434], [-6.332, 2.165, 20.486], [-11.249, 2.098, 20.627], [-16.132, 2.264, 20.64], [-1.39, 2.241, 20.542], [-3.852, 4.983, 22.095], [-8.793, 4.948, 21.978], [-13.696, 4.978, 22.083], [-18.572, 5.016, 22.075], [-3.854, 2.203, 22.165], [-8.782, 2.158, 22.048], [-13.685, 2.205, 22.185], [-18.583, 2.244, 22.16], [-6.317, 3.553, 22.858], [-11.262, 3.544, 22.995], [-16.134, 3.596, 23.027], [-1.41, 3.601, 22.966], [-6.308, 0.798, 22.865], [-11.276, 0.762, 23.023], [-16.134, 0.876, 23.02], [-1.413, 0.861, 22.968], [-3.869, 3.556, 24.585], [-8.784, 3.552, 24.428], [-13.677, 3.548, 24.686], [-18.595, 3.576, 24.66], [-3.871, 0.813, 24.59], [-8.768, 0.74, 24.383], [-13.674, 0.823, 24.668], [-18.588, 0.857, 24.622], [-6.292, 2.168, 25.319], [-11.278, 2.172, 25.513], [-16.14, 2.204, 25.498], [-1.435, 2.208, 25.468], [-6.336, 4.944, 25.409], [-11.192, 4.958, 25.601], [-16.151, 4.997, 25.464], [-1.456, 5.013, 25.508]]}, "structure_relaxed_in_r2scan": {"lattice_angstrom": [[0.0, 5.545, 0.0], [-19.603, 0.0, 0.0], [2.054, 0.314, 41.985]], "species": ["Ga", "Ga", "Ga", "Ga", "Ti", "Ti", "Ti", "Ti", "Ti", "Ti", "Ti", "Ti", "Ti", "Ti", "Ti", "Ti", "Si", "Si", "Ti", "Si", "Ti", "Ti", "Ti", "Si", "Si", "Ge", "Ge", "Ge", "Ge", "Ge", "Ti", "Ti", "Ge", "Si", "Si", "Si", "Ge", "Ge", "Ge", "Si", "Ge", "Si", "Si", "Si", "Ge", "Si", "Si", "Si", "Ge", "Ge", "Ge", "Ge", "Si", "Si", "Si", "Si", "Si", "Ge", "Ge", "Ge", "Ge", "Ge", "Si", "Si", "Si", "Si", "Si", "Ge", "Ge", "Ge", "Ge", "Ge", "Si", "Si", "Si", "Si", "Si", "Ge", "Ge", "Ge", "Ge", "Ge", "Si", "Si", "Si", "Si", "Si", "Ge", "Ge", "Ge", "Ge", "Ge", "Si", "Si", "Si", "Si", "Si", "Ge", "Ge", "Ge", "Ge", "Ge", "Si", "Si", "Si", "Si", "Si", "Ge", "Ge", "Ge", "Ge", "Ge", "Si", "Si", "Si", "Si", "Si", "Ge", "Ge", "Ge", "Ge", "Ge", "Ge", "Si", "Ge", "Si", "Si", "Ge", "Ge", "Ge", "Si", "Si", "Si", "Ge", "Ge", "Ge", "Si", "Si", "Ge", "Ge", "Si", "Si", "Ge", "Ge", "Si", "Ge", "Ti", "Si", "Si", "Si", "Ti", "Ge", "Si", "Ge", "Ge", "Si", "Ti", "Ti", "Ti", "Ti", "Si", "Ti", "Si", "Ge", "Ti", "Ge", "Ti", "Ti", "Ti", "Ti", "Ge", "Ga", "Ga", "Si", "Si", "Ti", "Ga", "Ge", "Ti", "Ti", "Ti", "Ti", "Ga", "Ga", "Ga", "Ga", "Ti", "Ti", "Ti", "Ti", "Ti", "Ti", "Ti", "Ti", "Ti", "Ti", "Ti", "Ti", "Ti", "Ti", "Ti", "Ti", "Ga", "Ga", "Ga", "Ga", "Ti", "Ti", "Ti", "Ti", "Ti", "Ti", "Ti", "Ti", "Ga", "Ga", "Ga", "Ga", "Ti", "Ti", "Ti", "Ti", "Ti", "Ti", "Ti", "Ti", "Ti", "Ti", "Ti", "Ti", "Ti", "Ti", "Ti", "Ti", "Ga", "Ga", "Ga", "Ga", "Ti", "Ti", "Ti", "Ti"], "cartesian_positions_angstrom": [[-10.76, 4.598, -15.144], [-1.07, 4.718, -15.029], [-15.69, 4.67, -14.957], [-6.009, 4.571, -14.995], [-10.788, 1.758, -15.403], [-6.034, 1.831, -15.005], [-1.11, 1.94, -14.791], [-15.519, 1.864, -14.567], [-3.54, 3.289, -14.182], [-18.094, 3.343, -14.155], [-8.543, 3.186, -14.19], [-8.494, 0.461, -14.163], [-12.808, 3.199, -13.948], [-12.933, 0.485, -13.867], [-18.128, 0.496, -14.064], [-3.622, 0.556, -14.023], [-6.055, 0.371, -12.857], [-10.485, 1.862, -12.975], [-10.544, 4.691, -12.417], [-19.544, 2.061, -12.508], [-1.006, 4.814, -12.476], [-5.622, 2.937, -12.367], [-15.681, 4.6, -12.388], [-14.283, 2.024, -12.138], [-2.31, 2.124, -12.182], [-16.841, 1.96, -12.107], [-7.834, 4.468, -11.923], [-13.222, 4.461, -11.712], [-3.519, 4.444, -11.819], [-18.132, 4.521, -11.772], [-8.092, 1.734, -11.751], [-11.878, 2.304, -11.01], [-9.802, 1.461, -9.705], [-19.52, 5.557, -9.941], [-11.665, 5.268, -9.96], [-15.691, 5.337, -9.884], [-5.863, 1.566, -9.993], [-2.053, 1.347, -9.89], [-17.508, 1.363, -9.73], [-7.826, 5.6, -9.728], [-13.81, 1.236, -9.684], [-4.02, 5.521, -9.749], [-1.922, 2.783, -7.912], [-9.797, 2.778, -7.738], [-19.582, 4.198, -7.921], [-5.872, 2.729, -7.869], [-17.63, 2.803, -7.839], [-13.69, 2.746, -7.811], [-15.647, 4.12, -7.837], [-11.755, 4.156, -7.813], [-7.82, 4.137, -7.813], [-3.929, 4.119, -7.829], [-11.756, 0.01, -5.868], [-7.82, 0.003, -5.869], [-3.901, -0.004, -5.888], [-0.0, -0.005, -5.909], [-15.676, -0.006, -5.894], [-13.716, 1.374, -5.858], [-9.785, 1.368, -5.83], [-5.867, 1.382, -5.884], [-1.945, 1.405, -5.918], [-17.646, 1.385, -5.894], [-9.802, 2.772, -3.921], [-5.881, 2.772, -3.921], [-1.96, 2.772, -3.921], [-17.643, 2.772, -3.921], [-13.722, 2.772, -3.921], [-11.762, 4.158, -3.921], [-7.841, 4.158, -3.921], [-3.921, 4.158, -3.921], [0.0, 4.158, -3.921], [-15.682, 4.158, -3.921], [-7.841, 0.0, -1.96], [-3.921, 0.0, -1.96], [0.0, 0.0, -1.96], [-15.682, 0.0, -1.96], [-11.762, 0.0, -1.96], [-9.802, 1.386, -1.96], [-5.881, 1.386, -1.96], [-1.96, 1.386, -1.96], [-17.643, 1.386, -1.96], [-13.722, 1.386, -1.96], [-5.881, 2.772, 0.0], [-1.96, 2.772, 0.0], [-17.643, 2.772, 0.0], [-13.722, 2.772, 0.0], [-9.802, 2.772, 0.0], [-7.841, 4.158, 0.0], [-3.921, 4.158, 0.0], [0.0, 4.158, 0.0], [-15.682, 4.158, 0.0], [-11.762, 4.158, 0.0], [-3.921, 0.0, 1.96], [0.0, 0.0, 1.96], [-15.682, 0.0, 1.96], [-11.762, 0.0, 1.96], [-7.841, 0.0, 1.96], [-5.881, 1.386, 1.96], [-1.96, 1.386, 1.96], [-17.643, 1.386, 1.96], [-13.722, 1.386, 1.96], [-9.802, 1.386, 1.96], [-1.96, 2.772, 3.921], [-17.643, 2.772, 3.921], [-13.722, 2.772, 3.921], [-9.802, 2.772, 3.921], [-5.881, 2.772, 3.921], [-3.921, 4.158, 3.921], [0.0, 4.158, 3.921], [-15.682, 4.158, 3.921], [-11.762, 4.158, 3.921], [-7.841, 4.158, 3.921], [0.02, -0.023, 5.894], [-15.683, -0.018, 5.915], [-11.763, 0.021, 5.857], [-7.826, -0.008, 5.889], [-3.926, -0.002, 5.858], [-1.947, 1.361, 5.868], [-17.629, 1.376, 5.901], [-13.733, 1.386, 5.882], [-9.788, 1.38, 5.872], [-5.885, 1.389, 5.896], [-3.932, 4.101, 7.763], [-9.789, 2.847, 7.765], [-19.57, 4.104, 7.844], [-13.723, 2.81, 7.821], [-1.945, 2.738, 7.822], [-15.699, 4.157, 7.919], [-7.819, 4.188, 7.881], [-11.757, 4.215, 7.835], [-5.899, 2.723, 7.904], [-17.622, 2.716, 7.906], [-3.9, 5.49, 9.686], [-1.892, 1.299, 9.743], [-9.671, 1.51, 9.723], [-13.734, 1.483, 9.814], [-11.675, 0.116, 9.793], [-19.558, 5.427, 9.829], [-17.623, 1.331, 9.907], [-5.92, 1.334, 9.938], [-15.65, 5.464, 9.966], [-7.927, 5.438, 9.948], [-11.895, 3.454, 10.851], [-3.712, 3.892, 11.459], [-1.796, 2.469, 11.842], [-0.086, 4.258, 11.953], [-13.353, 5.486, 11.931], [-17.774, 2.596, 11.972], [-9.809, 2.697, 11.896], [-14.014, 2.655, 12.047], [-9.893, 5.386, 11.946], [-15.869, 4.303, 12.12], [-5.726, 2.418, 12.184], [-7.531, 0.735, 12.699], [-2.748, 0.102, 12.864], [-7.671, 3.848, 12.857], [-5.26, 4.999, 13.325], [-11.864, 2.75, 13.436], [-0.478, 0.776, 13.722], [-3.715, 2.403, 13.824], [-11.703, 5.483, 13.804], [-17.828, 4.244, 13.963], [-17.653, 1.389, 14.05], [-14.279, 1.357, 14.158], [-14.243, 4.205, 14.268], [-9.287, 1.136, 14.488], [-9.648, 3.852, 14.711], [-6.757, 2.356, 14.812], [-2.637, 5.214, 15.345], [-7.289, 5.072, 15.32], [-4.976, 0.785, 15.548], [-1.618, 2.338, 15.56], [-16.176, 2.803, 15.578], [-4.934, 3.896, 15.612], [-0.275, 4.517, 15.588], [-16.094, 5.588, 15.687], [-11.32, 1.795, 15.854], [-12.046, 4.319, 15.881], [-18.576, 2.325, 16.49], [-13.813, 2.331, 16.712], [-8.706, 2.062, 16.964], [-3.744, 2.277, 17.17], [-13.92, 5.134, 17.331], [-8.872, 4.827, 17.359], [-18.33, 5.116, 17.343], [-3.744, 5.0, 17.627], [-1.28, 0.843, 17.837], [-6.393, 0.797, 17.848], [-6.375, 3.567, 17.85], [-1.272, 3.615, 17.918], [-16.16, 1.145, 18.072], [-16.098, 3.803, 18.098], [-11.324, 0.504, 18.106], [-11.195, 3.248, 18.095], [-3.9, 0.883, 19.777], [-8.849, 0.816, 19.619], [-13.703, 0.875, 19.682], [-18.594, 0.909, 19.655], [-3.886, 3.581, 19.8], [-8.813, 3.514, 19.681], [-13.687, 3.589, 19.644], [-18.554, 3.611, 19.63], [-6.363, 4.957, 20.371], [-11.287, 4.891, 20.523], [-16.135, 5.06, 20.52], [-1.393, 5.013, 20.419], [-6.369, 2.183, 20.474], [-11.273, 2.124, 20.646], [-16.134, 2.284, 20.638], [-1.42, 2.237, 20.52], [-3.869, 4.985, 22.068], [-8.805, 4.959, 21.96], [-13.718, 4.988, 22.099], [-18.588, 5.024, 22.059], [-3.877, 2.209, 22.149], [-8.803, 2.168, 22.057], [-13.693, 2.218, 22.199], [-18.598, 2.257, 22.137], [-6.34, 3.566, 22.841], [-11.289, 3.559, 23.0], [-16.157, 3.622, 23.017], [-1.412, 3.612, 22.933], [-6.32, 0.796, 22.837], [-11.289, 0.762, 23.019], [-16.142, 0.895, 23.001], [-1.405, 0.87, 22.936], [-3.883, 3.548, 24.575], [-8.798, 3.572, 24.44], [-13.68, 3.564, 24.719], [-18.623, 3.594, 24.646], [-3.878, 0.813, 24.571], [-8.767, 0.734, 24.396], [-13.681, 0.844, 24.701], [-18.6, 0.879, 24.61], [-6.295, 2.161, 25.302], [-11.281, 2.174, 25.516], [-16.127, 2.228, 25.487], [-1.448, 2.212, 25.429], [-6.339, 4.942, 25.42], [-11.183, 4.962, 25.626], [-16.173, 5.014, 25.452], [-1.479, 5.018, 25.473]]}}, {"contact_face": "(0001)", "contact_strains_percent": [-0.4, -2.5], "area_angstrom2": 108.7, "formula": "Ga23Ge70Si70Ti73", "electron_barrier_eV": 0.65, "hole_barrier_eV": 0.38, "interface_energy_J_per_m2": 0.42, "k_mesh": [6, 2, 1], "largest_force_eV_per_angstrom": 0.081, "relaxation_settled": true, "thickest_mixed_layer_angstrom": 2.4, "contact_atoms": 96, "contact_atoms_over_3.6_angstrom_from_the_semiconductors": 52, "structure_from_the_learned_potential": {"lattice_angstrom": [[0.0, 5.545, 0.0], [-19.603, 0.0, 0.0], [3.93, -2.34, 41.607]], "species": ["Ga", "Ti", "Ti", "Ti", "Ga", "Ti", "Ti", "Ti", "Ga", "Ga", "Ti", "Ti", "Ti", "Ti", "Ti", "Ti", "Ga", "Ga", "Ti", "Ga", "Ti", "Ti", "Ga", "Ti", "Ti", "Ti", "Si", "Ti", "Ge", "Ti", "Ti", "Ti", "Si", "Si", "Ge", "Ti", "Si", "Ti", "Si", "Ge", "Ge", "Ge", "Si", "Ge", "Ge", "Si", "Si", "Si", "Si", "Ge", "Ge", "Ge", "Ge", "Si", "Ge", "Si", "Ge", "Ge", "Ge", "Si", "Si", "Si", "Si", "Si", "Ge", "Si", "Si", "Si", "Ge", "Ge", "Ge", "Ge", "Si", "Si", "Si", "Si", "Si", "Ge", "Ge", "Ge", "Ge", "Ge", "Si", "Si", "Si", "Si", "Si", "Ge", "Ge", "Ge", "Ge", "Ge", "Si", "Si", "Si", "Si", "Si", "Ge", "Ge", "Ge", "Ge", "Ge", "Si", "Si", "Si", "Si", "Si", "Ge", "Ge", "Ge", "Ge", "Ge", "Si", "Si", "Si", "Si", "Si", "Ge", "Ge", "Ge", "Ge", "Ge", "Si", "Si", "Si", "Si", "Si", "Ge", "Ge", "Ge", "Ge", "Ge", "Si", "Si", "Si", "Si", "Si", "Ge", "Ge", "Ge", "Ge", "Ge", "Si", "Ge", "Ge", "Ge", "Si", "Ge", "Si", "Si", "Ge", "Si", "Si", "Ge", "Si", "Si", "Ge", "Ge", "Ge", "Si", "Si", "Ge", "Ge", "Ge", "Si", "Ge", "Ti", "Si", "Ge", "Ti", "Si", "Ge", "Ti", "Ti", "Ti", "Ti", "Ti", "Ti", "Ti", "Ti", "Ti", "Ga", "Si", "Ga", "Ti", "Ga", "Ti", "Si", "Ti", "Ti", "Ti", "Ti", "Ga", "Ga", "Ti", "Ti", "Ga", "Ti", "Ti", "Ti", "Ti", "Ti", "Ti", "Ga", "Ga", "Ga", "Ga", "Ga", "Ti", "Ti", "Ti", "Ti", "Ti", "Ti", "Ti", "Ti", "Ti", "Ti", "Ti", "Ti", "Ga", "Ga", "Ga", "Ga", "Ti", "Ti", "Ti", "Ti", "Ti", "Ti", "Ti", "Ti", "Ti", "Ti", "Ti", "Ti"], "cartesian_positions_angstrom": [[-17.923, 4.78, -18.492], [-17.895, 2.023, -18.345], [-3.203, 4.795, -18.306], [-5.566, 0.617, -18.25], [-12.979, 1.987, -18.196], [-8.116, 2.084, -18.202], [-15.545, 3.374, -18.241], [-10.489, 0.698, -18.183], [-3.114, 2.033, -18.249], [-8.05, 4.837, -18.18], [-0.665, 0.692, -18.25], [-5.61, 3.403, -18.217], [-10.551, 3.47, -18.144], [-15.558, 0.498, -18.187], [-13.12, 4.757, -18.145], [-0.692, 3.465, -18.197], [-4.735, 4.724, -16.048], [-9.641, 2.178, -15.972], [-14.574, 1.866, -16.005], [-19.51, 2.21, -16.034], [-17.2, 4.424, -15.995], [-7.161, 0.684, -15.948], [-14.551, 4.614, -15.879], [-12.082, 0.625, -15.88], [-4.668, 1.957, -15.913], [-2.246, 0.627, -15.889], [-0.126, 4.828, -15.864], [-7.189, 3.506, -15.807], [-17.094, 1.671, -15.848], [-2.35, 3.421, -15.866], [-12.158, 3.382, -15.786], [-9.603, 4.912, -15.73], [-3.856, 0.189, -13.922], [-16.002, 0.062, -13.928], [-13.295, 1.63, -13.838], [-18.607, 0.63, -13.854], [-7.802, 5.183, -13.757], [-15.792, 2.768, -13.773], [-11.769, 5.044, -13.711], [-6.061, 1.539, -13.723], [-9.853, 1.115, -13.686], [-1.578, 1.68, -13.734], [-17.797, 2.634, -11.983], [-19.468, 4.426, -11.969], [-3.919, 4.287, -11.914], [-1.848, 3.048, -11.847], [-9.799, 2.623, -11.761], [-13.749, 2.675, -11.745], [-5.85, 2.802, -11.741], [-15.749, 4.204, -11.748], [-7.858, 4.061, -11.679], [-11.761, 4.008, -11.616], [-1.91, 1.505, -9.919], [-3.863, 0.07, -9.891], [-17.666, 1.451, -9.866], [-19.59, 5.589, -9.871], [-5.849, 1.391, -9.801], [-13.74, 1.298, -9.791], [-9.787, 1.319, -9.76], [-7.816, 5.521, -9.773], [-15.75, 5.544, -9.78], [-11.752, 5.492, -9.742], [-1.943, 2.794, -7.885], [-13.741, 2.742, -7.851], [-3.886, 4.199, -7.907], [-17.671, 2.783, -7.869], [-9.787, 2.758, -7.83], [-5.843, 2.785, -7.847], [-0.006, 4.209, -7.886], [-15.702, 4.136, -7.835], [-7.818, 4.141, -7.819], [-11.766, 4.115, -7.8], [-11.765, -0.004, -5.872], [-7.825, 0.003, -5.876], [-3.904, -0.001, -5.902], [-0.006, 0.003, -5.891], [-15.695, 0.0, -5.884], [-13.73, 1.376, -5.878], [-9.794, 1.372, -5.874], [-5.857, 1.39, -5.886], [-1.955, 1.406, -5.904], [-17.654, 1.395, -5.895], [-9.802, 2.772, -3.921], [-5.881, 2.772, -3.921], [-1.96, 2.772, -3.921], [-17.643, 2.772, -3.921], [-13.722, 2.772, -3.921], [-11.762, 4.158, -3.921], [-7.841, 4.158, -3.921], [-3.921, 4.158, -3.921], [0.0, 4.158, -3.921], [-15.682, 4.158, -3.921], [-7.841, 0.0, -1.96], [-3.921, 0.0, -1.96], [0.0, 0.0, -1.96], [-15.682, 0.0, -1.96], [-11.762, 0.0, -1.96], [-9.802, 1.386, -1.96], [-5.881, 1.386, -1.96], [-1.96, 1.386, -1.96], [-17.643, 1.386, -1.96], [-13.722, 1.386, -1.96], [-5.881, 2.772, 0.0], [-1.96, 2.772, 0.0], [-17.643, 2.772, 0.0], [-13.722, 2.772, 0.0], [-9.802, 2.772, 0.0], [-7.841, 4.158, 0.0], [-3.921, 4.158, 0.0], [0.0, 4.158, 0.0], [-15.682, 4.158, 0.0], [-11.762, 4.158, 0.0], [-3.921, 0.0, 1.96], [0.0, 0.0, 1.96], [-15.682, 0.0, 1.96], [-11.762, 0.0, 1.96], [-7.841, 0.0, 1.96], [-5.881, 1.386, 1.96], [-1.96, 1.386, 1.96], [-17.643, 1.386, 1.96], [-13.722, 1.386, 1.96], [-9.802, 1.386, 1.96], [-1.96, 2.772, 3.921], [-17.643, 2.772, 3.921], [-13.722, 2.772, 3.921], [-9.802, 2.772, 3.921], [-5.881, 2.772, 3.921], [-3.921, 4.158, 3.921], [0.0, 4.158, 3.921], [-15.682, 4.158, 3.921], [-11.762, 4.158, 3.921], [-7.841, 4.158, 3.921], [-0.02, 0.004, 5.896], [-15.708, 0.027, 5.841], [-11.75, 0.006, 5.866], [-7.818, -0.01, 5.908], [-3.933, -0.035, 5.941], [-1.98, 1.392, 5.91], [-17.668, 1.395, 5.872], [-13.725, 1.366, 5.829], [-9.784, 1.38, 5.889], [-5.866, 1.395, 5.936], [-13.755, 2.813, 7.705], [-11.781, 4.137, 7.795], [-7.828, 4.075, 7.843], [-15.694, 4.178, 7.764], [-17.639, 2.789, 7.822], [-19.586, 4.176, 7.88], [-9.82, 2.761, 7.858], [-1.95, 2.783, 7.889], [-3.944, 4.137, 7.958], [-5.875, 2.665, 8.014], [-11.908, 0.092, 9.66], [-13.785, 1.572, 9.686], [-15.594, 0.052, 9.68], [-7.929, 5.41, 9.817], [-9.902, 1.373, 9.812], [-17.531, 1.413, 9.781], [-1.912, 1.343, 9.827], [-19.493, 5.556, 9.869], [-3.933, 5.549, 9.938], [-5.933, 1.41, 10.136], [-15.358, 4.514, 11.752], [-19.346, 4.086, 11.775], [-17.244, 2.674, 11.815], [-8.277, 3.997, 11.87], [-7.924, 1.256, 11.91], [-1.726, 2.584, 11.86], [-12.263, 5.186, 11.933], [-13.132, 2.629, 11.959], [-10.383, 2.487, 11.979], [-3.373, 4.486, 12.017], [-18.949, 2.472, 13.846], [-16.335, 1.009, 13.87], [-6.64, 3.988, 13.961], [-11.464, 1.13, 13.969], [-13.911, 5.17, 13.943], [-11.521, 3.78, 13.998], [-16.295, 3.74, 13.975], [-1.836, 1.116, 14.008], [-1.725, 3.872, 14.008], [-18.875, 5.3, 14.012], [-6.619, 1.19, 14.132], [-4.199, 2.568, 14.104], [-8.91, 2.497, 14.13], [-9.07, 5.274, 14.133], [-4.353, 5.392, 14.169], [-13.901, 2.377, 14.312], [-18.008, 1.087, 16.218], [-5.773, 2.498, 16.335], [-18.06, 3.871, 16.246], [-10.569, 5.215, 16.352], [-0.879, 2.49, 16.292], [-15.574, 5.192, 16.275], [-0.81, 5.272, 16.32], [-15.501, 2.395, 16.327], [-10.64, 2.437, 16.369], [-3.347, 3.901, 16.378], [-8.176, 1.012, 16.429], [-3.315, 1.152, 16.398], [-13.072, 1.036, 16.371], [-13.114, 3.782, 16.383], [-8.231, 3.851, 16.46], [-5.773, 5.244, 16.486], [-4.149, 2.494, 18.715], [-18.844, 5.242, 18.627], [-13.943, 2.438, 18.662], [-9.035, 5.224, 18.757], [-1.687, 1.11, 18.685], [-16.404, 3.848, 18.636], [-11.48, 1.066, 18.702], [-6.587, 3.894, 18.766], [-1.681, 3.842, 18.679], [-16.4, 1.029, 18.637], [-11.476, 3.813, 18.702], [-6.593, 1.091, 18.743], [-18.908, 2.467, 18.627], [-14.037, 5.208, 18.65], [-9.113, 2.445, 18.764], [-4.203, 5.267, 18.765], [-0.858, 2.468, 21.003], [-15.58, 5.239, 20.99], [-10.682, 2.432, 21.067], [-5.774, 5.266, 21.093], [-3.308, 1.128, 21.057], [-18.027, 3.874, 20.978], [-13.122, 1.079, 20.94], [-8.218, 3.836, 21.097], [-5.686, 2.486, 21.089], [-0.785, 5.244, 21.013], [-15.538, 2.472, 20.961], [-10.604, 5.196, 21.071], [-3.313, 3.862, 21.053], [-18.023, 1.051, 20.972], [-13.115, 3.826, 20.967], [-8.228, 1.034, 21.101]]}, "structure_relaxed_in_r2scan": {"lattice_angstrom": [[0.0, 5.545, 0.0], [-19.603, 0.0, 0.0], [3.942, -2.331, 41.559]], "species": ["Ga", "Ti", "Ti", "Ti", "Ga", "Ti", "Ti", "Ti", "Ga", "Ga", "Ti", "Ti", "Ti", "Ti", "Ti", "Ti", "Ga", "Ga", "Ti", "Ga", "Ti", "Ti", "Ga", "Ti", "Ti", "Ti", "Si", "Ti", "Ge", "Ti", "Ti", "Ti", "Si", "Si", "Ge", "Ti", "Si", "Ti", "Si", "Ge", "Ge", "Ge", "Si", "Ge", "Ge", "Si", "Si", "Si", "Si", "Ge", "Ge", "Ge", "Ge", "Si", "Ge", "Si", "Ge", "Ge", "Ge", "Si", "Si", "Si", "Si", "Si", "Ge", "Si", "Si", "Si", "Ge", "Ge", "Ge", "Ge", "Si", "Si", "Si", "Si", "Si", "Ge", "Ge", "Ge", "Ge", "Ge", "Si", "Si", "Si", "Si", "Si", "Ge", "Ge", "Ge", "Ge", "Ge", "Si", "Si", "Si", "Si", "Si", "Ge", "Ge", "Ge", "Ge", "Ge", "Si", "Si", "Si", "Si", "Si", "Ge", "Ge", "Ge", "Ge", "Ge", "Si", "Si", "Si", "Si", "Si", "Ge", "Ge", "Ge", "Ge", "Ge", "Si", "Si", "Si", "Si", "Si", "Ge", "Ge", "Ge", "Ge", "Ge", "Si", "Si", "Si", "Si", "Si", "Ge", "Ge", "Ge", "Ge", "Ge", "Si", "Ge", "Ge", "Ge", "Si", "Ge", "Si", "Si", "Ge", "Si", "Si", "Ge", "Si", "Si", "Ge", "Ge", "Ge", "Si", "Si", "Ge", "Ge", "Ge", "Si", "Ge", "Ti", "Si", "Ge", "Ti", "Si", "Ge", "Ti", "Ti", "Ti", "Ti", "Ti", "Ti", "Ti", "Ti", "Ti", "Ga", "Si", "Ga", "Ti", "Ga", "Ti", "Si", "Ti", "Ti", "Ti", "Ti", "Ga", "Ga", "Ti", "Ti", "Ga", "Ti", "Ti", "Ti", "Ti", "Ti", "Ti", "Ga", "Ga", "Ga", "Ga", "Ga", "Ti", "Ti", "Ti", "Ti", "Ti", "Ti", "Ti", "Ti", "Ti", "Ti", "Ti", "Ti", "Ga", "Ga", "Ga", "Ga", "Ti", "Ti", "Ti", "Ti", "Ti", "Ti", "Ti", "Ti", "Ti", "Ti", "Ti", "Ti"], "cartesian_positions_angstrom": [[-17.917, 4.765, -18.45], [-17.863, 1.986, -18.333], [-3.183, 4.797, -18.263], [-5.558, 0.621, -18.219], [-12.983, 1.979, -18.187], [-8.109, 2.088, -18.202], [-15.546, 3.36, -18.222], [-10.486, 0.685, -18.173], [-3.108, 2.038, -18.213], [-8.045, 4.83, -18.174], [-0.676, 0.672, -18.269], [-5.587, 3.39, -18.176], [-10.528, 3.474, -18.149], [-15.54, 0.476, -18.173], [-13.109, 4.748, -18.162], [-0.653, 3.432, -18.218], [-4.729, 4.74, -16.022], [-9.64, 2.138, -15.985], [-14.578, 1.837, -16.0], [-19.525, 2.18, -16.008], [-17.18, 4.366, -15.965], [-7.162, 0.713, -15.941], [-14.538, 4.607, -15.871], [-12.065, 0.634, -15.837], [-4.678, 1.985, -15.854], [-2.293, 0.624, -15.897], [-0.102, 4.801, -15.891], [-7.203, 3.53, -15.828], [-17.102, 1.647, -15.839], [-2.365, 3.421, -15.852], [-12.146, 3.354, -15.82], [-9.593, 4.882, -15.753], [-3.868, 0.209, -13.895], [-16.017, 0.074, -13.954], [-13.164, 1.866, -13.849], [-18.645, 0.614, -13.865], [-7.836, 5.154, -13.74], [-15.84, 2.737, -13.753], [-11.749, 4.869, -13.762], [-6.12, 1.508, -13.683], [-9.909, 1.083, -13.709], [-1.524, 1.694, -13.729], [-17.838, 2.665, -11.968], [-19.491, 4.447, -11.94], [-3.935, 4.288, -11.891], [-1.86, 3.052, -11.82], [-9.839, 2.603, -11.76], [-13.763, 2.705, -11.694], [-5.867, 2.8, -11.714], [-15.753, 4.227, -11.75], [-7.89, 4.039, -11.665], [-11.776, 4.035, -11.581], [-1.92, 1.501, -9.902], [-3.877, 0.066, -9.867], [-17.665, 1.469, -9.857], [-19.586, 5.6, -9.846], [-5.858, 1.387, -9.783], [-13.741, 1.304, -9.772], [-9.79, 1.326, -9.75], [-7.829, 5.518, -9.767], [-15.748, 5.554, -9.766], [-11.748, 5.511, -9.717], [-1.949, 2.793, -7.873], [-13.743, 2.745, -7.837], [-3.895, 4.19, -7.894], [-17.668, 2.79, -7.858], [-9.791, 2.766, -7.826], [-5.855, 2.783, -7.835], [-0.012, 4.206, -7.875], [-15.702, 4.142, -7.829], [-7.824, 4.145, -7.811], [-11.772, 4.117, -7.793], [-11.767, -0.005, -5.867], [-7.828, 0.006, -5.872], [-3.907, -0.0, -5.898], [-0.006, 0.004, -5.886], [-15.695, 0.002, -5.88], [-13.733, 1.376, -5.871], [-9.798, 1.373, -5.874], [-5.861, 1.39, -5.879], [-1.957, 1.403, -5.9], [-17.655, 1.397, -5.894], [-9.802, 2.772, -3.921], [-5.881, 2.772, -3.921], [-1.96, 2.772, -3.921], [-17.643, 2.772, -3.921], [-13.722, 2.772, -3.921], [-11.762, 4.158, -3.921], [-7.841, 4.158, -3.921], [-3.921, 4.158, -3.921], [0.0, 4.158, -3.921], [-15.682, 4.158, -3.921], [-7.841, 0.0, -1.96], [-3.921, 0.0, -1.96], [0.0, 0.0, -1.96], [-15.682, 0.0, -1.96], [-11.762, 0.0, -1.96], [-9.802, 1.386, -1.96], [-5.881, 1.386, -1.96], [-1.96, 1.386, -1.96], [-17.643, 1.386, -1.96], [-13.722, 1.386, -1.96], [-5.881, 2.772, 0.0], [-1.96, 2.772, 0.0], [-17.643, 2.772, 0.0], [-13.722, 2.772, 0.0], [-9.802, 2.772, 0.0], [-7.841, 4.158, 0.0], [-3.921, 4.158, 0.0], [0.0, 4.158, 0.0], [-15.682, 4.158, 0.0], [-11.762, 4.158, 0.0], [-3.921, 0.0, 1.96], [0.0, 0.0, 1.96], [-15.682, 0.0, 1.96], [-11.762, 0.0, 1.96], [-7.841, 0.0, 1.96], [-5.881, 1.386, 1.96], [-1.96, 1.386, 1.96], [-17.643, 1.386, 1.96], [-13.722, 1.386, 1.96], [-9.802, 1.386, 1.96], [-1.96, 2.772, 3.921], [-17.643, 2.772, 3.921], [-13.722, 2.772, 3.921], [-9.802, 2.772, 3.921], [-5.881, 2.772, 3.921], [-3.921, 4.158, 3.921], [0.0, 4.158, 3.921], [-15.682, 4.158, 3.921], [-11.762, 4.158, 3.921], [-7.841, 4.158, 3.921], [-0.014, 0.005, 5.888], [-15.701, 0.025, 5.837], [-11.752, 0.008, 5.86], [-7.818, -0.006, 5.9], [-3.931, -0.031, 5.934], [-1.976, 1.391, 5.909], [-17.662, 1.391, 5.865], [-13.723, 1.37, 5.83], [-9.789, 1.374, 5.881], [-5.868, 1.397, 5.933], [-13.74, 2.814, 7.705], [-11.773, 4.142, 7.786], [-7.827, 4.08, 7.832], [-15.688, 4.176, 7.758], [-17.63, 2.79, 7.803], [-19.575, 4.177, 7.865], [-9.814, 2.766, 7.836], [-1.94, 2.783, 7.884], [-3.942, 4.125, 7.941], [-5.878, 2.654, 8.015], [-11.903, 0.09, 9.637], [-13.777, 1.571, 9.685], [-15.592, 0.065, 9.65], [-7.942, 5.42, 9.805], [-9.928, 1.416, 9.806], [-17.528, 1.44, 9.774], [-1.917, 1.337, 9.821], [-19.49, 5.573, 9.835], [-3.936, 5.526, 9.921], [-5.929, 1.414, 10.156], [-15.367, 4.585, 11.759], [-19.334, 4.133, 11.754], [-17.238, 2.739, 11.781], [-8.237, 3.973, 11.866], [-7.984, 1.238, 11.907], [-1.631, 2.564, 11.85], [-12.195, 5.216, 11.932], [-13.202, 2.723, 11.93], [-10.412, 2.5, 11.978], [-3.372, 4.418, 11.994], [-18.987, 2.474, 13.834], [-16.3, 1.033, 13.893], [-6.621, 4.045, 13.948], [-11.453, 1.146, 13.965], [-13.921, 5.177, 13.95], [-11.535, 3.794, 14.02], [-16.274, 3.756, 13.994], [-1.791, 1.142, 14.033], [-1.736, 3.902, 14.031], [-18.888, 5.28, 14.018], [-6.58, 1.211, 14.092], [-4.192, 2.562, 14.103], [-8.874, 2.517, 14.122], [-9.074, 5.276, 14.102], [-4.31, 5.391, 14.152], [-13.904, 2.387, 14.277], [-18.023, 1.101, 16.183], [-5.804, 2.495, 16.305], [-18.068, 3.864, 16.232], [-10.587, 5.208, 16.366], [-0.888, 2.498, 16.292], [-15.586, 5.204, 16.275], [-0.822, 5.289, 16.303], [-15.504, 2.401, 16.321], [-10.631, 2.433, 16.364], [-3.376, 3.899, 16.35], [-8.198, 0.99, 16.402], [-3.32, 1.136, 16.391], [-13.069, 1.037, 16.325], [-13.131, 3.786, 16.358], [-8.228, 3.853, 16.419], [-5.786, 5.257, 16.437], [-4.136, 2.506, 18.693], [-18.838, 5.247, 18.613], [-13.94, 2.427, 18.648], [-9.026, 5.213, 18.741], [-1.661, 1.121, 18.674], [-16.385, 3.853, 18.607], [-11.448, 1.048, 18.687], [-6.56, 3.906, 18.724], [-1.659, 3.852, 18.653], [-16.392, 1.029, 18.619], [-11.461, 3.803, 18.684], [-6.567, 1.107, 18.696], [-18.886, 2.469, 18.602], [-14.024, 5.2, 18.612], [-9.094, 2.435, 18.725], [-4.177, 5.282, 18.736], [-0.862, 2.482, 20.989], [-15.593, 5.239, 20.949], [-10.681, 2.42, 21.028], [-5.773, 5.265, 21.056], [-3.309, 1.133, 21.035], [-18.05, 3.884, 20.968], [-13.135, 1.068, 20.931], [-8.235, 3.815, 21.074], [-5.692, 2.491, 21.056], [-0.796, 5.258, 21.003], [-15.556, 2.475, 20.948], [-10.609, 5.188, 21.056], [-3.327, 3.868, 21.029], [-18.042, 1.066, 20.954], [-13.129, 3.827, 20.951], [-8.24, 1.026, 21.067]]}}], "notes_on_the_results": {"notes": ["in all of its cells the two crystals have mixed, so the interface isn't abrupt: the barrier there is that of the mixed layer found, and not of the contact's own crystal and face, and the interface energy includes the heat of that reaction, as far as this thin cell and short search let it go", "the search could add or remove atoms at the chemical potentials given, as if from a reservoir, and the interface energy includes what that gained; had the two crystals been their only source, with pure elements left over, the same cells would give 0.30 J/m², or less if those elements reacted in turn"]}, "run_times": ["structure search with the learned potential PET-MAD, 2 runs (236 to 242 atoms): 767 to 1,389 s each on 16 vCPUs (AMD EPYC, Intel Xeon).", "r²SCAN relaxation in our DFT code, 2 runs (236 to 242 atoms): 303 to 444 s each on 60 vCPUs (AMD EPYC).", "r²SCAN single point in our DFT code (242 atoms): 2,537 s on 60 vCPUs (Intel Xeon).", "r²SCAN single point in our DFT code (236 atoms): 344 s on 60 vCPUs (AMD EPYC)."]}